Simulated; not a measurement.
{"formula": "BaVAs2O8", "space_group": "P2_1/c", "property": "lattice thermal conductivity", "of": {"temperature_K": 300}, "method": {"name": "the phonons' Boltzmann equation with three-phonon, four-phonon and isotope scattering but none by spins, and wave-like tunnelling between branches, on forces from r²SCAN+U", "program": "The DFT code, phono3py 4.13 and FourPhonon 1.3, with our own scripts for the force constants", "known_error": "In our test of r²SCAN near 300 K on 44 crystals that are bonded in three dimensions, it lay typically 13% above single crystals' measured values and 50% above polycrystals', and one in ten was off by a factor of 2. None of those was a metal or a magnet, or held hydrogen."}, "notes": ["The conductivity is a mean over directions, for the perfect lattice as it is at 0 K, whether or not that survives to this temperature.", "The force constants were fitted to the forces in 70 randomly displaced supercells, with Born charges found by perturbation theory with PBEsol+U, on the crystal as relaxed in that, with a U of 2.4 eV on V.", "The forces are those of the antiferromagnetic state that was calculated, at 0 K. Heat that the spins carry is left out, and so is their scattering of phonons. That scattering would lower the lattice's part, above all where the spins are disordered. In our test at 300 K, MnF₂, MnO and MnTe, and NiO and Fe₂O₃ with a U, came out at 0.7 to 1.4 times their measured conductivities, but Cr₂O₃ at 3.4 times.", "The strongest bonds set the cubic forces' share, which says little of a loosely held atom.", "The carriers' medians are weighted by the heat that each mode carries, and that of the free path needn't be the product of the other two. These medians follow whichever modes still carry the heat, so more scattering can raise them.", "Branches are counted from the lowest at each wavevector.", "The phonons' mesh has 105 wavevectors, and a listed mode's share of the heat is that of all its equivalent wavevectors together. The modes nearest Γ also stand for the longer waves that the mesh misses, so their shares, and those of the lowest frequencies, depend on the mesh. The four-phonon rates are sampled at random, so the lifetime and share of a mode that is scattered mostly that way can be far off.", "Tunnelling between branches is in the conductivity, and is left out of the shares of the heat and of the medians.", "An element's sites are numbered in the order in which the structure lists them.", "The heat capacity and the diffusivity too are the vibrations' alone.", "Wavevectors q are in the reciprocal axes of the conventional cell.", "The remaining notes are on the crystal's structure and ground state.", "A real form can lie above another if it is made at high pressure or temperature. DFT can also misrank two forms, as r²SCAN puts rutile above anatase, and hcp Co above bcc.", "r²SCAN+U can choose the wrong magnetic order, or give one to a crystal that really has none.", "A U can give moments to a compound with one d electron that really has none, as it does the metal SrVO₃, and VO₂, whose ions really pair."], "caution": "The crystal's structure or ground state is in some doubt; see the notes after the results.", "values": {"conductivity_W_per_m_K": 1.1, "conductivity_by_axis_W_per_m_K": {"a": 1.1, "b": 1.1, "c": 1.2}, "principal_conductivities_W_per_m_K": [0.9, 1.1, 1.3], "isotopically_pure_conductivity_W_per_m_K": 1.1, "conductivity_in_100_nm_grains_W_per_m_K": 0.99, "conductivity_by_axis_within_one_100_nm_grain_W_per_m_K": {"a": 1.0, "b": 0.99, "c": 1.1}, "frequency_below_which_heat_is_carried_in_100_nm_grains_cm-1": {"50%": 42, "90%": 327}, "percent_of_heat_by_the_lowest_three_branches_in_100_nm_grains": 52, "lattice_thermal_diffusivity_mm2_per_s": 0.51, "isochoric_heat_capacity_MJ_per_m3_K": 2.13, "heat_carriers": {"median_free_path_nm": 8.7, "median_speed_km_per_s": 1.9, "median_lifetime_ps": 5.2, "percent_of_heat_capacity_that_carries_half_the_heat": 0.67}, "frequency_below_which_heat_is_carried_cm-1": {"50%": 39, "90%": 306}, "percent_of_heat_by_frequency_cm-1": {"0 to 50": 60, "50 to 100": 16, "100 to 150": 5, "150 to 200": 3, "200 to 250": 3, "250 to 300": 2, "300 to 350": 4, "350 to 400": 3, "over 400": 4}, "percent_of_heat_by_branch": {"1": 26, "2": 20, "3": 12, "4": 2, "5": 2, "6": 1, "7 to 144": 37}, "modes_that_carry_the_most_heat": [{"branch": 1, "at": "q = (0, 0, 1/7)", "equivalent_wavevectors": 2, "frequency_cm-1": 16, "speed_km_per_s": 3.0, "lifetime_ps": 17, "percent_of_heat": 4.2}, {"branch": 3, "at": "q = (0, 0, 1/7)", "equivalent_wavevectors": 2, "frequency_cm-1": 37, "speed_km_per_s": 4.4, "lifetime_ps": 7.5, "percent_of_heat": 4.1}, {"branch": 3, "at": "q = (1/5, 0, −1/7)", "equivalent_wavevectors": 2, "frequency_cm-1": 41, "speed_km_per_s": 3.6, "lifetime_ps": 7.6, "percent_of_heat": 3.3}, {"branch": 1, "at": "q = (1/5, 0, −1/7)", "equivalent_wavevectors": 2, "frequency_cm-1": 18, "speed_km_per_s": 2.3, "lifetime_ps": 16, "percent_of_heat": 2.9}, {"branch": 2, "at": "q = (0, 1/3, 1/7)", "equivalent_wavevectors": 4, "frequency_cm-1": 27, "speed_km_per_s": 2.4, "lifetime_ps": 9.3, "percent_of_heat": 2.7}, {"branch": 2, "at": "q = (0, 1/3, 0)", "equivalent_wavevectors": 2, "frequency_cm-1": 21, "speed_km_per_s": 2.8, "lifetime_ps": 11, "percent_of_heat": 2.6}, {"branch": 2, "at": "q = (1/5, 0, 0)", "equivalent_wavevectors": 2, "frequency_cm-1": 28, "speed_km_per_s": 2.8, "lifetime_ps": 9.8, "percent_of_heat": 2.5}, {"branch": 1, "at": "q = (0, 1/3, 1/7)", "equivalent_wavevectors": 4, "frequency_cm-1": 22, "speed_km_per_s": 2.1, "lifetime_ps": 11, "percent_of_heat": 2.5}], "heat_capacity_weighted_anharmonic_linewidth_percent_of_frequency": 3.0, "cubic_forces_at_classical_thermal_displacements_percent_of_harmonic": 15, "four_phonon_percent_of_heat_carrying_phonons_scattering": 20, "tunnelling_percent_of_conductivity": 35}, "structure": {"cell": {"a": 7.58, "b": 14.676, "c": 6.781, "beta": 115.24}, "sites": [["Ba", "4e", 0.1794, 0.1222, 0.2132], ["V", "4e", 0.4807, 0.6498, 0.7006], ["As", "4e", 0.1678, 0.6814, 0.8984], ["As", "4e", 0.279, 0.5368, 0.2777], ["O", "4e", 0.0436, 0.1962, 0.8105], ["O", "4e", 0.1138, 0.6093, 0.076], ["O", "4e", 0.1511, 0.5124, 0.4169], ["O", "4e", 0.242, 0.7176, 0.5232], ["O", "4e", 0.3562, 0.6213, 0.8892], ["O", "4e", 0.3445, 0.0442, 0.6467], ["O", "4e", 0.3666, 0.2295, 0.6816], ["O", "4e", 0.4808, 0.5987, 0.43]], "relaxed_in": "r²SCAN+U (U = 1 eV on V)", "starting_structure": "a measured one from the Crystallography Open Database"}, "ground_state": {"method": "r²SCAN+U", "program": "dft", "energy_above_hull_meV_per_atom": 9, "magnetic_order": "antiferromagnetic", "kind_of_order_is_decided_in_this_method": false}, "notes_on_the_results": {"notes": ["The direction of the lowest principal value lies 22° from the normal to b and c.", "The conductivity would be 18% higher without four-phonon scattering, and unchanged in the relaxation-time approximation.", "Our own correction for the longest sound waves, which phono3py's mesh samples poorly, gives 11% of the conductivity.", "The grains' walls are taken to scatter every phonon. The conductivity in grains includes 0.39 W/(m K) of tunnelling, which was calculated again with the walls' scattering added to the modes' widths. The values by axis within one grain include tunnelling.", "Tunnelling isn't calculated again for the mean values without four-phonon scattering and with one isotope of each element, but is held at 0.39 W/(m K).", "By the fitted force constants, the lowest optical mode at Γ is 46 cm⁻¹, with 63% of its kinetic energy on Ba, 22% on O and 12% on As; and the lowest mode of the waves that double the cell, at q = (0, 1/2, 0), is 22 cm⁻¹, with 31% of its kinetic energy on As (18% on As1 and 13% on As2), 30% on Ba, 29% on O and 10% on V. Under 40 cm⁻¹ the fit can be off by tens of cm⁻¹, and can hide a weak instability. A mode can be low because its atoms are heavy, so these shares needn't show which atom is held most loosely.", "A separate calculation of its harmonic spectrum, by frozen waves, found no imaginary mode at its own wavevectors.", "The remaining notes are on the crystal's structure and ground state.", "The crystal lies 9 meV per atom above another structure of this formula, one from Alexandria in space group C2/m.", "The magnetic order is undecided, since the lowest states are too close to rank with confidence.", "The gap depends on the order: in r²SCAN+U and on the same k-points, another state, with a net moment of 0.5 μB per formula unit, has a gap that is 0.13 eV narrower."]}, "run_times": {"this_property": ["Drawing of randomly displaced supercells: 6 s on 4 vCPUs (AMD EPYC).", "r²SCAN+U single point, 53 runs (spin-polarised): from 28 s (144 atoms, 1 k-point) to 8.0 min (240 atoms, 2 k-points) on 16 vCPUs, summing to 81 min.", "r²SCAN+U single point, 10 runs (spin-polarised): from 4 s (144 atoms, 2 k-points) to 6 s (240 atoms, 2 k-points) on one H100 GPU, summing to 50 s.", "r²SCAN+U single point, 11 runs (spin-polarised): from 75 s (192 atoms, 1 k-point) to 5.8 min (144 atoms, 2 k-points) on 4 vCPUs, summing to 37 min.", "PBEsol+U single point, 2 runs (48 atoms, spin-polarised): 27 s (18 k-points) and 1.8 min (60 k-points) on 16 vCPUs (AMD EPYC).", "PBEsol+U single point (48 atoms, 18 k-points, spin-polarised): 72 s on 4 vCPUs (AMD EPYC 9R45).", "PBEsol+U search for the lowest filling of the orbitals (48 atoms, 6 k-points, spin-polarised, light settings): 62 s on 4 vCPUs (Intel Xeon 6975P-C).", "PBEsol+U relaxation (48 atoms, 18 k-points, spin-polarised, 9 steps): 4.3 min on 4 vCPUs (Intel Xeon 6975P-C).", "PBEsol+U single point with band energies (48 atoms, 60 k-points, bands at 56 k-points, spin-polarised): 3.0 min on 16 vCPUs (Intel Xeon).", "PBEsol+U single point with band energies (48 atoms, 60 k-points, bands at 32 k-points, spin-polarised): 10 min on 4 vCPUs (Intel Xeon Platinum 8488C).", "PBEsol+U DFPT permittivity and Born charges with their ground state (48 atoms, 24 k-points, 96-point k-mesh for the field's response in a reduced basis, spin-polarised): 8.4 min on 32 vCPUs (AMD EPYC).", "phono3py and FourPhonon, phonon Boltzmann transport with three-phonon scattering and randomly sampled four-phonon processes, after a fit of force constants to given forces (48 atoms, 105 three-phonon q-points): 25 min on 16 vCPUs (AMD EPYC).", "Together these used 38 vCPU-hours and 50 s of an H100."]}}